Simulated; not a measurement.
{"material": "amorphous SiO₂/largely crystalline HfO₂ with an oxide layer of 50% Ag and 50% Dy", "family": "dipole layers between amorphous silica and largely crystalline hafnia", "design": {"dopant": "Ag", "codopant": "Dy", "share": 50}, "added_cations_1e14_per_cm2": {"Ag": 3.63, "Dy": 3.63}, "method": "Learned potentials made this structure. NEP89 quenched the two films, and PET-MAD relaxed them, and then, with every mass set to 25 u, melted the middle of the stack at 5000 K, held it at 3200 K for 4.5 ps, cooled it to 1400 K in 9 ps and then to 100 K, and relaxed it. r²SCAN in our DFT code at 500 eV (PAW, Γ point, dipole correction) then relaxed it for up to 12 steps, towards 0.12 eV/Å. Atoms tagged 0 stayed where the potentials put them, and those tagged 2 moved as one body. The undoped stacks' and crystalline oxides' values were calculated beforehand in our DFT code, with the same PAW files. A threshold shift is the vacuum step of a blank, which is the same stack with a layer of HfO₂, less this stack's. The learned potential is poor for open 4f shells, so it melted Y in place of Dy, and only the DFT relaxation tells the two apart. There Dy is trivalent, with its 4f electrons held in the core, so their levels are left out of the gap.", "check_against_measurements": "This method missed its check: for six elements, differences between mean shifts were 0.32 V off, where 0.25 was allowed and predicting no change gives 0.44. That supports a large change's direction, and not its size. The other quantities are unchecked. No measured shift was compared for Ag. Measured with Dy alone, in other stacks: about −0.25 V from a 1 nm cap, of which an unknown share reached the interface (Van Elshocht et al., Journal of Vacuum Science and Technology B 27, 209, 2009).", "limits": "There is no silicon channel, gate metal or fixed charge, and the layer was put at the interface by hand. The potentials have no explicit long-range electrostatics. PET-MAD's energies favour large dipoles more than r²SCAN's do, so it probably exaggerates differences between layers. The slab's free faces can set its gap. The melt's height is fixed by an assumed volume for each oxide, which the added thickness mostly repeats.", "note": "This is one small glass. Its step scatters from glass to glass by 0.6 to 1.2 V, depending on the layer, so only the mean of many is a prediction. A state's shares are as our DFT code divides it among the atoms, and another division would give other shares.", "caution": "Some of these results are doubtful; see the notes after them.", "zero_of_the_shifts": "The blank only adds HfO₂ to HfO₂, which should shift nothing, yet its vacuum step lies 0.26 ± 0.05 V from that of the stack with no layer, for an unknown cause. So the zero of these shifts is unsure by about that much, and those from the blank were mostly more negative than the measured ones.", "threshold_shift_of_all_cells_V": {"mean": -0.834, "standard_error": 0.084, "cells": 120, "mean_from_the_stack_with_no_layer": -0.566}, "r2SCAN": {"vacuum_step_hafnia_less_silica_eV": -1.219, "slab_gap_eV": 2.886, "highest_filled_state_shares": {"O": 0.34, "Si": 0.02, "Hf": 0.0, "Ag": 0.63, "Dy": 0.0}, "lowest_empty_state_shares": {"O": 0.46, "Si": 0.05, "Hf": 0.03, "Ag": 0.43, "Dy": 0.03}, "threshold_shift_V": -1.167, "largest_force_left_eV_per_angstrom": 0.11, "dopants": {"Ag": {"effective_coordination_number": 2.39, "oxygen_bond_angstrom": 2.26, "share_of_its_oxygens_on_Si": 0.75, "share_of_its_oxygens_on_Hf": 0.25}, "Dy": {"effective_coordination_number": 5.46, "oxygen_bond_angstrom": 2.266, "share_of_its_oxygens_on_Si": 0.29, "share_of_its_oxygens_on_Hf": 0.81}}, "Si_O_Si_bridges": 43, "oxygens_on_one_Si": 10, "O_O_bonds": 0}, "structure_from_the_learned_potentials": {"cell_angstrom": [10.5, 10.5, 29.0], "elements": "O Si Si Si O O O Si O O O Si Si O Si O Si Si Si O Si O O Si O O O Si Si O O O O O Si O O Si O O Si O O O O Si O O Si O O O O Si O Si O O O Si Si O O Si O O O O O O O O Hf O O Hf O O O O Hf O O Hf Hf O Hf O O O Hf O Hf O O O O O Hf O Hf O O O Hf O O Hf O O Hf Hf O O Hf O O O O Hf Hf O O O O Hf O Hf O O Hf O O O Hf O O O Hf O Hf O O Hf Ag O O O O Dy O Ag O O Dy Ag Ag Dy O Dy", "tags": "1110001111100100011011100101100111000101100000110010101100000111001000012121221112122112221111122121211122121111212222112211112222121122222211211111111111111111", "positions_angstrom": [[5.516, 3.903, 12.256], [4.032, 3.893, 11.544], [6.32, 7.478, 9.17], [1.159, 3.825, 6.018], [6.919, 7.622, 6.034], [6.469, 1.469, 6.256], [10.006, 4.26, 10.004], [8.706, 3.795, 10.888], [9.419, 10.167, 18.291], [7.685, 0.737, 11.403], [5.561, 8.69, 9.913], [8.874, 3.632, 6.344], [10.361, 4.846, 8.519], [6.938, 2.199, 13.425], [3.841, 4.795, 5.822], [1.033, 4.197, 7.605], [7.846, 0.888, 6.933], [7.229, 1.343, 9.904], [4.773, 10.111, 9.863], [4.77, 3.497, 5.423], [7.214, 6.385, 11.728], [9.236, 2.771, 12.046], [1.273, 2.005, 14.326], [8.081, 8.376, 6.918], [1.217, 0.791, 8.255], [8.034, 4.964, 11.781], [1.856, 8.238, 7.436], [2.832, 9.415, 11.844], [0.769, 10.318, 9.544], [8.982, 2.022, 6.637], [10.392, 9.069, 8.888], [3.812, 6.185, 14.183], [5.829, 6.642, 12.615], [8.255, 7.525, 12.108], [2.26, 1.358, 7.153], [3.602, 4.779, 7.421], [3.718, 9.927, 8.646], [8.264, 1.629, 12.68], [2.317, 4.683, 5.23], [7.643, 2.918, 10.003], [6.015, 3.527, 13.761], [7.567, 8.204, 8.477], [1.594, 2.268, 6.004], [10.159, 4.002, 5.392], [4.715, 6.122, 5.501], [6.066, 3.047, 6.306], [3.513, 5.42, 11.725], [5.662, 0.962, 9.757], [0.318, 7.854, 7.912], [0.245, 6.421, 8.685], [10.309, 0.625, 10.525], [8.157, 9.908, 6.377], [1.819, 9.474, 10.536], [4.162, 3.597, 8.364], [10.173, 1.018, 16.231], [4.15, 6.578, 12.665], [7.372, 3.883, 5.782], [3.384, 2.216, 7.965], [7.768, 0.681, 8.519], [3.17, 9.232, 7.269], [5.41, 7.195, 6.51], [4.132, 3.777, 9.934], [6.724, 6.343, 10.196], [10.288, 1.718, 14.768], [5.585, 6.609, 8.025], [2.811, 0.039, 6.376], [4.109, 10.299, 11.313], [9.612, 7.793, 6.791], [8.996, 4.578, 7.666], [4.389, 8.449, 6.579], [5.712, 3.369, 7.878], [3.436, 7.925, 12.129], [4.081, 0.016, 23.341], [1.778, 7.258, 17.998], [5.554, 0.018, 21.956], [3.05, 0.062, 19.641], [2.789, 8.774, 23.714], [8.074, 7.016, 21.762], [4.238, 3.731, 17.595], [4.133, 1.648, 19.143], [0.282, 1.668, 18.323], [8.077, 3.517, 21.763], [7.312, 8.757, 20.118], [4.082, 3.517, 23.344], [6.666, 5.27, 22.248], [7.487, 8.768, 15.467], [5.639, 5.214, 18.376], [5.549, 7.018, 21.954], [10.482, 1.766, 23.764], [10.482, 8.768, 23.767], [5.354, 1.818, 17.369], [9.497, 3.141, 14.787], [8.237, 3.449, 19.622], [3.933, 8.78, 19.474], [1.658, 5.244, 20.009], [2.828, 0.018, 21.756], [5.229, 8.766, 23.77], [1.41, 8.757, 20.15], [9.333, 3.517, 23.345], [4.094, 5.421, 19.586], [1.415, 5.271, 22.242], [4.221, 1.004, 16.091], [9.421, 3.194, 17.748], [7.025, 1.952, 16.073], [1.419, 1.769, 22.241], [0.298, 7.02, 21.951], [6.932, 6.764, 18.047], [6.669, 1.767, 22.249], [1.477, 3.297, 18.114], [9.408, 1.731, 19.796], [3.721, 4.896, 15.697], [8.134, 6.873, 19.628], [5.553, 3.518, 21.957], [6.826, 5.212, 20.133], [1.418, 8.77, 22.24], [0.302, 0.019, 21.951], [10.48, 5.268, 23.767], [5.227, 5.268, 23.77], [9.318, 5.142, 19.61], [2.88, 3.514, 19.474], [9.331, 7.018, 23.344], [8.079, 0.011, 21.764], [1.868, 5.16, 16.16], [9.65, 7.428, 18.444], [5.066, 6.042, 16.592], [7.889, 0.152, 19.652], [2.826, 3.52, 21.76], [9.336, 0.015, 23.343], [8.04, 5.27, 23.718], [8.042, 1.77, 23.719], [0.547, 8.805, 18.401], [2.786, 5.273, 23.713], [6.658, 0.303, 18.049], [6.884, 3.667, 17.988], [6.667, 8.768, 22.247], [2.822, 7.027, 21.758], [0.301, 3.52, 21.952], [2.79, 1.77, 23.713], [4.078, 7.019, 23.342], [5.23, 1.767, 23.77], [2.911, 7.068, 19.665], [1.685, 1.757, 20.103], [8.04, 8.767, 23.72], [8.176, 3.654, 16.184], [0.506, 4.778, 14.54], [2.372, 10.113, 13.188], [8.877, 5.544, 16.351], [1.659, 0.041, 18.123], [3.164, 2.727, 12.22], [3.273, 1.355, 14.101], [6.875, 4.567, 14.69], [1.239, 1.968, 11.521], [6.886, 1.854, 20.183], [9.203, 0.826, 13.783], [8.079, 0.051, 16.375], [9.32, 9.175, 11.235], [7.349, 9.114, 13.33], [7.098, 6.734, 15.821], [4.617, 3.301, 14.618], [0.298, 5.342, 17.895]]}, "structure_after_r2SCAN": {"cell_angstrom": [10.5, 10.5, 29.0], "elements": "O Si Si Si O O O Si O O O Si Si O Si O Si Si Si O Si O O Si O O O Si Si O O O O O Si O O Si O O Si O O O O Si O O Si O O O O Si O Si O O O Si Si O O Si O O O O O O O O Hf O O Hf O O O O Hf O O Hf Hf O Hf O O O Hf O Hf O O O O O Hf O Hf O O O Hf O O Hf O O Hf Hf O O Hf O O O O Hf Hf O O O O Hf O Hf O O Hf O O O Hf O O O Hf O Hf O O Hf Ag O O O O Dy O Ag O O Dy Ag Ag Dy O Dy", "tags": "1110001111100100011011100101100111000101100000110010101100000111001000012121221112122112221111122121211122121111212222112211112222121122222211211111111111111111", "positions_angstrom": [[5.302, 3.982, 12.227], [3.844, 3.979, 11.493], [6.306, 7.505, 9.168], [1.159, 3.825, 6.018], [6.919, 7.622, 6.034], [6.469, 1.469, 6.256], [9.955, 4.286, 10.013], [8.627, 3.848, 10.879], [8.97, 10.25, 18.186], [7.553, 0.771, 11.376], [5.573, 8.74, 9.914], [8.874, 3.632, 6.344], [10.361, 4.846, 8.519], [6.716, 2.276, 13.342], [3.841, 4.795, 5.822], [1.033, 4.197, 7.605], [7.846, 0.888, 6.933], [7.176, 1.385, 9.86], [4.762, 10.147, 9.849], [4.77, 3.497, 5.423], [7.134, 6.444, 11.781], [9.095, 2.801, 12.042], [0.976, 2.02, 14.297], [8.081, 8.376, 6.918], [1.217, 0.791, 8.255], [7.959, 5.013, 11.788], [1.856, 8.238, 7.436], [2.791, 9.494, 11.806], [0.709, 10.344, 9.529], [8.982, 2.022, 6.637], [10.392, 9.069, 8.888], [3.56, 6.156, 14.029], [5.693, 6.671, 12.604], [8.112, 7.595, 12.267], [2.26, 1.358, 7.153], [3.602, 4.779, 7.421], [3.718, 9.927, 8.646], [8.062, 1.7, 12.649], [2.317, 4.683, 5.23], [7.587, 2.96, 9.97], [5.754, 3.565, 13.724], [7.567, 8.204, 8.477], [1.594, 2.268, 6.004], [10.159, 4.002, 5.392], [4.715, 6.122, 5.501], [6.066, 3.047, 6.306], [3.383, 5.535, 11.533], [5.613, 1.01, 9.681], [0.318, 7.854, 7.912], [0.245, 6.421, 8.685], [10.203, 0.624, 10.492], [8.157, 9.908, 6.377], [1.797, 9.56, 10.506], [4.162, 3.597, 8.364], [9.802, 1.103, 16.204], [4.014, 6.616, 12.567], [7.372, 3.883, 5.782], [3.384, 2.216, 7.965], [7.768, 0.681, 8.519], [3.17, 9.232, 7.269], [5.41, 7.195, 6.51], [4.061, 3.752, 9.92], [6.703, 6.409, 10.23], [9.985, 1.8, 14.756], [5.585, 6.609, 8.025], [2.811, 0.039, 6.376], [4.101, 10.355, 11.304], [9.612, 7.793, 6.791], [8.996, 4.578, 7.666], [4.389, 8.449, 6.579], [5.712, 3.369, 7.878], [3.376, 8.007, 12.077], [3.601, 0.118, 23.207], [1.327, 7.342, 17.849], [5.073, 0.12, 21.822], [2.6, 0.162, 19.514], [2.308, 8.876, 23.579], [7.593, 7.118, 21.627], [3.824, 3.821, 17.477], [3.689, 1.746, 19.033], [-0.151, 1.767, 18.251], [7.597, 3.619, 21.628], [6.84, 8.854, 19.986], [3.601, 3.619, 23.209], [6.185, 5.372, 22.113], [7.072, 8.867, 15.216], [5.207, 5.322, 18.235], [5.068, 7.12, 21.819], [10.002, 1.868, 23.63], [10.002, 8.87, 23.632], [4.99, 1.923, 17.285], [9.221, 3.233, 14.778], [7.79, 3.549, 19.505], [3.463, 8.878, 19.35], [1.191, 5.35, 19.875], [2.348, 0.12, 21.621], [4.749, 8.868, 23.635], [0.926, 8.846, 20.01], [8.853, 3.619, 23.21], [3.631, 5.542, 19.419], [0.935, 5.373, 22.108], [3.856, 1.062, 16.052], [9.018, 3.312, 17.69], [6.667, 2.05, 15.967], [0.938, 1.871, 22.106], [-0.183, 7.122, 21.817], [6.515, 6.859, 17.89], [6.188, 1.869, 22.115], [1.055, 3.399, 17.989], [8.946, 1.823, 19.701], [3.338, 4.932, 15.582], [7.678, 6.982, 19.495], [5.073, 3.62, 21.822], [6.352, 5.324, 20.0], [0.937, 8.872, 22.105], [-0.178, 0.121, 21.816], [10.0, 5.37, 23.632], [4.746, 5.37, 23.635], [8.85, 5.25, 19.495], [2.44, 3.622, 19.338], [8.851, 7.12, 23.209], [7.599, 0.113, 21.629], [1.477, 5.219, 15.987], [9.214, 7.531, 18.352], [4.651, 6.124, 16.449], [7.435, 0.241, 19.513], [2.346, 3.622, 21.625], [8.856, 0.117, 23.208], [7.559, 5.372, 23.583], [7.562, 1.872, 23.584], [0.114, 8.897, 18.242], [2.306, 5.375, 23.578], [6.249, 0.368, 17.889], [6.465, 3.783, 17.848], [6.186, 8.87, 22.112], [2.341, 7.129, 21.623], [-0.18, 3.622, 21.817], [2.309, 1.872, 23.578], [3.598, 7.121, 23.208], [4.75, 1.869, 23.635], [2.438, 7.168, 19.53], [1.227, 1.86, 19.976], [7.559, 8.869, 23.585], [7.829, 3.76, 16.103], [0.169, 4.942, 14.278], [2.282, 10.161, 13.141], [8.498, 5.658, 16.268], [1.223, 0.136, 18.011], [2.906, 2.89, 12.206], [2.986, 1.453, 14.078], [6.578, 4.656, 14.608], [1.087, 2.006, 11.455], [6.412, 1.955, 20.024], [8.936, 0.881, 13.776], [7.682, 0.121, 16.222], [9.24, 9.212, 11.364], [6.788, 9.339, 13.081], [6.7, 6.832, 15.674], [4.361, 3.33, 14.571], [-0.143, 5.446, 17.783]]}, "notes_on_the_results": {"known_limit": "Where our DFT code holds a lanthanide's 4f shell in the core, it uses pslibrary's PAW files with an added f projector. That projector was set by agreement with VASP, so a repeat in VASP isn't wholly independent. "}, "run_times": ["melt and quench of 2 cells with the learned potential PET-MAD, 64 runs (160 atoms): 2,062 to 4,887 s each on 4 vCPUs (AMD EPYC, Intel Xeon).", "r²SCAN relaxation in our DFT code, 120 runs (160 atoms): 135 to 909 s each on 16 vCPUs (AMD EPYC, Intel Xeon).", "HSE06 single point in our DFT code, 3 runs (160 atoms): 547 to 818 s each on 16 vCPUs (AMD EPYC)."]}